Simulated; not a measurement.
{"formula": "C22H12Cl2N2O", "space_group": "P-1", "property": "Bader charges", "method": {"name": "r²SCAN+rVV10, with Bader's analysis of the density", "program": "our DFT code", "known_error": "In our tests on over 100 crystals, our DFT code's and VASP's mean charges of an element differed by 0.01 e in the median, and by about 0.3 e at most, in perchlorates, where our DFT code's match a calculation with all the electrons."}, "notes": ["Sites are numbered by element in the order of the structure's list, and are given only where an element's atoms differ by 0.05 e or more.", "A Bader charge is not an oxidation state: in a salt it's usually smaller, and in an alloy it also counts how the atoms share the space.", "Our own script averages the atoms' charges, and gives any maximum of the density on a bond between two like atoms of a non-metal or metalloid to those atoms.", "The remaining notes are on the crystal's structure and ground state.", "In a crystal of molecules, the gap in r²SCAN+rVV10 was typically 35 to 45% narrower than by G₀W₀ in our tests."], "values": {"mean_charges_e": {"C": 0.14, "H": 0.1, "O": -1.18, "N": -1.33, "Cl": -0.25}, "charges_of_unlike_sites_e": {"C1": 0.38, "C2": 0.0, "C3": 1.02, "C4": 0.39, "C5": 0.04, "C6": 0.12, "C7": 0.36, "C8": 0.04, "C9": -0.03, "C10": 0.04, "C11": -0.02, "C12": 0.93, "C13": -0.03, "C14": -0.01, "C15": 0.01, "C16": -0.04, "C17": -0.03, "C18": 0.01, "C19": 0.02, "C20": 0.01, "C21": -0.01, "C22": -0.03, "H1": 0.12, "H2": 0.11, "H3": 0.1, "H4": 0.08, "H5": 0.15, "H6": 0.12, "H7": 0.07, "H8": 0.07, "H9": 0.09, "H10": 0.08, "H11": 0.1, "H12": 0.08}, "mean_basin_volumes_Å3": {"C": 10.4, "H": 6.2, "O": 17.8, "N": 16.7, "Cl": 30.8}}, "structure": {"cell": {"a": 7.634, "b": 8.903, "c": 13.386, "alpha": 78.43, "beta": 85.64, "gamma": 72.84}, "sites": [["C", "2i", 0.0079, 0.3747, 0.3515], ["C", "2i", 0.0208, 0.9835, 0.3162], ["C", "2i", 0.0609, 0.8388, 0.271], ["C", "2i", 0.0941, 0.1125, 0.2948], ["C", "2i", 0.1088, 0.5314, 0.589], ["C", "2i", 0.128, 0.9814, 0.6129], ["C", "2i", 0.1436, 0.8303, 0.5916], ["C", "2i", 0.248, 0.1376, 0.1219], ["C", "2i", 0.2449, 0.7591, 0.2328], ["C", "2i", 0.2444, 0.1414, 0.2262], ["C", "2i", 0.2463, 0.5855, 0.5285], ["C", "2i", 0.2386, 0.0788, 0.5695], ["C", "2i", 0.253, 0.6579, 0.1638], ["C", "2i", 0.265, 0.7331, 0.5307], ["C", "2i", 0.3989, 0.1515, 0.06], ["C", "2i", 0.3973, 0.1651, 0.2657], ["C", "2i", 0.4076, 0.7732, 0.2656], ["C", "2i", 0.4198, 0.5734, 0.1276], ["C", "2i", 0.42, 0.4098, 0.8387], ["C", "2i", 0.4236, 0.3108, 0.77], ["C", "2i", 0.4514, 0.8214, 0.7957], ["C", "2i", 0.4495, 0.8302, 0.8982], ["H", "2i", 0.0977, 0.413, 0.5904], ["H", "2i", 0.1131, 0.4109, 0.3024], ["H", "2i", 0.1261, 0.6479, 0.1384], ["H", "2i", 0.3378, 0.5076, 0.4821], ["H", "2i", 0.2979, 0.2979, 0.7458], ["H", "2i", 0.3735, 0.7765, 0.4894], ["H", "2i", 0.334, 0.8049, 0.7636], ["H", "2i", 0.3311, 0.8208, 0.9464], ["H", "2i", 0.3964, 0.1472, 0.98], ["H", "2i", 0.4052, 0.8488, 0.32], ["H", "2i", 0.3976, 0.1672, 0.3465], ["H", "2i", 0.4257, 0.4954, 0.0743], ["O", "2i", 0.0657, 0.2183, 0.7334], ["N", "2i", 0.0067, 0.775, 0.6489], ["N", "2i", 0.3315, 0.1575, 0.5311], ["Cl", "2i", 0.0642, 0.1122, 0.0652], ["Cl", "2i", 0.2106, 0.5141, 0.8857]], "relaxed_in": "r²SCAN+rVV10", "starting_structure": "a measured one from the Crystallography Open Database"}, "ground_state": {"method": "r²SCAN+rVV10", "program": "our DFT code", "energy_above_hull_meV_per_atom": 320, "magnetic_order": "none"}, "notes_on_the_results": {"notes": ["The basins leave out 2% of the cell, where the density is under 0.001 electrons per bohr³.", "The remaining notes are on the crystal's structure and ground state.", "Its volume ends 7% smaller than in the measured structure from which it began. The calculation leaves out thermal and zero-point expansion."]}, "run_times": {"this_property": ["Our DFT code, r²SCAN+rVV10 single point with Bader charges (78 atoms, 60 k-points): 46 s on 16 vCPUs (AMD EPYC)."]}}